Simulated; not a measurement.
{"formula": "Sc4AgP", "space_group": "F-43m", "property": "electric field gradients and quadrupole couplings", "method": {"name": "r²SCAN", "program": "dft", "known_error": "In our tests on 74 crystals, none a known magnet or with a U, 83 quadrupole couplings lay typically 10% from the measured ones, but small ones can be far off, and in four salts with nearly degenerate d orbitals Fe's Mössbauer splittings were mostly 1.6 to 3 times too large."}, "notes": ["The gradients are for atoms at rest. Vzz is the tensor's principal value of largest size. A coupling is the size of eQVzz/h, for the isotope's tabulated quadrupole moment Q (Stone, IAEA, INDC(NDS)-0833, 2021). A site's number counts its element's sites in the structure's order.", "The gradients are those of the magnetic state, whose order, uneven filling of the orbitals or slight distortion can give a site a gradient or an asymmetry that the structure's symmetry forbids. Where it makes a site's atoms differ, the largest is given. An NQR line leaves out the hyperfine field of that order, which would split it."], "caution": "Some of these results are doubtful; see the notes after them.", "structure": {"cell": {"a": 12.515}, "sites": [["Sc", "16e", 0.109, 0.109, 0.109], ["Sc", "24f", 0.3151, 0, 0], ["Sc", "24g", 0.5624, 0.25, 0.25], ["Ag", "16e", 0.3346, 0.3346, 0.3346], ["P", "16e", 0.8952, 0.8952, 0.8952]], "relaxed_in": "r²SCAN", "starting_structure": "a guess, made by putting other elements into another crystal's structure, and relaxing or resizing it with learned potentials"}, "values": {"sites": {"Sc1": {"Vzz_1e21_V_per_m2": -0.58, "asymmetry": 0.0, "Vzz_axis": "along ⟨111⟩", "isotope": "45Sc", "quadrupole_coupling_size_MHz": 3.11, "highest_NQR_line_MHz": 0.666}, "Sc2": {"Vzz_1e21_V_per_m2": -4.5, "asymmetry": 0.34, "Vzz_axis": "along ⟨110⟩ (towards a neighbouring Ag)", "isotope": "45Sc", "quadrupole_coupling_size_MHz": 24.0, "highest_NQR_line_MHz": 5.07}, "Sc3": {"Vzz_1e21_V_per_m2": 2.44, "asymmetry": 0.61, "Vzz_axis": "along ⟨110⟩", "isotope": "45Sc", "quadrupole_coupling_size_MHz": 13.0, "highest_NQR_line_MHz": 2.67}, "Ag": {"Vzz_1e21_V_per_m2": 0.75, "asymmetry": 0.0}, "P": {"Vzz_1e21_V_per_m2": -4.1, "asymmetry": 0.0}}}, "ground_state": {"method": "r²SCAN", "program": "dft", "energy_above_hull_meV_per_atom": 22, "magnetic_order": "ferromagnetic", "kind_of_order_is_decided_in_this_method": false}, "notes_on_the_results": {"notes": ["At Ag and P, a coarser mesh of k-points may change the gradient by up to a quarter, or by 0.04 × 10²¹ V/m² where it is small.", "The remaining notes are on the crystal's structure and ground state.", "The magnetic order is undecided, since the lowest states are too close to rank with confidence. DFT often gives a metal weak moments that the real one lacks, so this one's may not be real."]}, "run_times": {"this_property": ["r²SCAN single point with electric field gradients, 2 runs (24 atoms, spin-polarised): 52 s (6×6×6 k-mesh) and 91 s (432 k-points) on 16 vCPUs."]}}